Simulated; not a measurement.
{"formula": "Sr3B6O11F2", "space_group": "P2_1", "property": "Bader charges", "method": {"name": "r²SCAN, with Bader's analysis of the density", "program": "our DFT code", "known_error": "In our tests on over 100 crystals, our DFT code's and VASP's mean charges of an element differed by 0.01 e in the median, and by about 0.3 e at most, in perchlorates, where our DFT code's match a calculation with all the electrons."}, "notes": ["A Bader charge is not an oxidation state: in a salt it's usually smaller, and in an alloy it also counts how the atoms share the space.", "Our own script averages the atoms' charges, and gives any maximum of the density on a bond between two like atoms of a non-metal or metalloid to those atoms.", "The remaining notes are on the crystal's structure and ground state.", "The gap in r²SCAN is typically 20 to 30% too narrow, by our tests."], "structure": {"cell": {"a": 6.386, "b": 8.251, "c": 9.391, "beta": 101.55}, "sites": [["Sr", "2a", 0.0192, 0, 0.2369], ["Sr", "2a", 0.4354, 0.6391, 0.4683], ["Sr", "2a", 0.4536, 0.1555, 0.9474], ["B", "2a", 0.0094, 0.3154, 0.4439], ["B", "2a", 0.0698, 0.6382, 0.1436], ["B", "2a", 0.1044, 0.8607, 0.9369], ["B", "2a", 0.1078, 0.0988, 0.6272], ["B", "2a", 0.27, 0.3782, 0.2101], ["B", "2a", 0.3289, 0.8543, 0.7334], ["O", "2a", 0.0135, 0.1935, 0.7277], ["O", "2a", 0.0518, 0.4772, 0.4487], ["O", "2a", 0.0779, 0.0367, 0.9571], ["O", "2a", 0.0881, 0.292, 0.1628], ["O", "2a", 0.136, 0.7843, 0.079], ["O", "2a", 0.1622, 0.2111, 0.5148], ["O", "2a", 0.1809, 0.7518, 0.6281], ["O", "2a", 0.2726, 0.5435, 0.2003], ["O", "2a", 0.2959, 0.8265, 0.8785], ["O", "2a", 0.3075, 0.0237, 0.692], ["O", "2a", 0.4518, 0.295, 0.2727], ["F", "2a", 0.3357, 0.4404, 0.9021], ["F", "2a", 0.3722, 0.9209, 0.3884]], "relaxed_in": "r²SCAN", "starting_structure": "a measured one from the Crystallography Open Database"}, "values": {"mean_charges_e": {"Sr": 1.71, "B": 2.43, "O": -1.64, "F": -0.86}, "mean_basin_volumes_Å3": {"Sr": 17.1, "B": 1.3, "O": 13.5, "F": 17.6}}, "ground_state": {"method": "r²SCAN", "program": "our DFT code", "energy_above_hull_meV_per_atom": 0, "magnetic_order": "none"}, "run_times": {"this_property": ["Our DFT code, r²SCAN single point with Bader charges (44 atoms, 90 k-points): 41 s on 16 vCPUs (AMD EPYC)."]}}